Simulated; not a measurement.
{"material": "amorphous SiO₂/largely crystalline HfO₂ with an oxide layer of 75% Nb and 25% Sn", "family": "dipole layers between amorphous silica and largely crystalline hafnia", "design": {"dopant": "Nb", "codopant": "Sn", "share": 25}, "added_cations_1e14_per_cm2": {"Nb": 5.44, "Sn": 1.81}, "method": "Learned potentials made this structure. NEP89 quenched the two films, and PET-MAD relaxed them, and then, with every mass set to 25 u, melted the middle of the stack at 5000 K, held it at 3200 K for 4.5 ps, cooled it to 1400 K in 9 ps and then to 100 K, and relaxed it. r²SCAN at 500 eV (PAW, Γ point, dipole correction) then relaxed it for up to 12 steps, towards 0.12 eV/Å. Atoms tagged 0 stayed where the potentials put them, and those tagged 2 moved as one body. The undoped stacks' and crystalline oxides' values were calculated beforehand in the DFT code, with the same PAW files. A threshold shift is the vacuum step of a blank, which is the same stack with a layer of HfO₂, less this stack's.", "check_against_measurements": "This method missed its check: for six elements, differences between mean shifts were 0.32 V off, where 0.25 was allowed and predicting no change gives 0.44. That supports a large change's direction, and not its size. The other quantities are unchecked. No measured shift was compared for Nb. No measured shift was compared for Sn.", "limits": "There is no silicon channel, gate metal or fixed charge, and the layer was put at the interface by hand. The potentials have no explicit long-range electrostatics. PET-MAD's energies favour large dipoles more than r²SCAN's do, so it probably exaggerates differences between layers. The slab's free faces can set its gap. The melt's height is fixed by an assumed volume for each oxide, which the added thickness mostly repeats.", "note": "This is one small glass. Its step scatters from glass to glass by 0.6 to 1.2 V, depending on the layer, so only the mean of many is a prediction. A state's shares are as the DFT code divides it among the atoms, and another division would give other shares.", "zero_of_the_shifts": "The blank only adds HfO₂ to HfO₂, which should shift nothing, yet its vacuum step lies 0.26 ± 0.05 V from that of the stack with no layer, for an unknown cause. So the zero of these shifts is unsure by about that much, and those from the blank were mostly more negative than the measured ones. This layer's mean shift is negative from the blank and positive from the stack with no layer, so the calculation doesn't show which way it moves a threshold.", "threshold_shift_of_all_cells_V": {"mean": -0.261, "standard_error": 0.077, "cells": 123, "mean_from_the_stack_with_no_layer": 0.012}, "r2SCAN": {"vacuum_step_hafnia_less_silica_eV": -1.653, "slab_gap_eV": 3.333, "highest_filled_state_shares": {"O": 0.96, "Si": 0.01, "Hf": 0.01, "Nb": 0.01, "Sn": 0.0}, "lowest_empty_state_shares": {"O": 0.33, "Si": 0.0, "Hf": 0.04, "Nb": 0.59, "Sn": 0.04}, "threshold_shift_V": -0.243, "largest_force_left_eV_per_angstrom": 0.081, "dopants": {"Nb": {"effective_coordination_number": 5.09, "oxygen_bond_angstrom": 1.957, "share_of_its_oxygens_on_Si": 0.17, "share_of_its_oxygens_on_Hf": 0.62}, "Sn": {"effective_coordination_number": 5.37, "oxygen_bond_angstrom": 2.038, "share_of_its_oxygens_on_Si": 0.09, "share_of_its_oxygens_on_Hf": 0.55}}, "Si_O_Si_bridges": 43, "oxygens_on_one_Si": 10, "O_O_bonds": 0}, "structure_from_the_learned_potentials": {"cell_angstrom": [10.5, 10.5, 30.0], "elements": "O O O O Si Si O Si Si Si Si O O Si O O O O Si O O O Si O O O Si Si O Si Si Si Si O O O O Si O O O Si O Si O O O O Si O O O O O O Si Si O Si O O O O O Si O O O O Si O O Hf O O O O O O O O O O O O O O Hf O Hf O Hf O O Hf O O O O O Hf Hf O Hf O O O O O Hf O Hf Hf Hf O Hf O Hf O Hf O O O O O O Hf Hf Hf O Hf O O O Hf Hf Hf O O O O Hf Hf O O O O Nb O O O O Sn Nb O O O O Sn Nb O Nb O O Nb O O O O O Nb", "tags": "111001101011111101001001001001000101011101111011100000110100111010100101112111121122211222112212121121212222222112221212121211122212112121121112111111111111111111111111111", "positions_angstrom": [[1.178, 3.454, 10.972], [9.747, 0.354, 12.065], [2.647, 6.614, 13.464], [1.158, 9.436, 7.51], [10.282, 9.322, 8.316], [6.915, 6.224, 13.072], [3.555, 2.53, 11.249], [3.871, 9.848, 6.824], [9.497, 6.278, 17.07], [7.702, 5.45, 6.776], [4.476, 0.04, 9.421], [3.98, 7.301, 11.056], [1.548, 6.059, 11.121], [8.157, 8.196, 14.92], [6.545, 8.495, 11.072], [5.455, 3.937, 16.274], [6.388, 6.367, 6.577], [0.65, 6.359, 17.12], [8.786, 3.986, 9.169], [4.925, 8.612, 6.654], [10.202, 4.766, 9.419], [4.45, 1.598, 9.146], [5.206, 7.167, 7.338], [8.256, 2.41, 12.762], [5.641, 7.363, 8.902], [8.546, 9.056, 5.736], [6.312, 10.005, 10.631], [4.771, 2.083, 7.633], [7.656, 3.997, 6.042], [1.154, 4.82, 10.113], [1.164, 9.407, 5.898], [3.706, 4.853, 8.233], [9.131, 0.048, 6.14], [4.672, 4.552, 9.584], [3.899, 6.18, 7.297], [8.154, 3.657, 10.568], [9.299, 10.493, 7.769], [7.473, 3.598, 12.019], [3.789, 4.904, 12.025], [7.494, 0.134, 13.569], [9.624, 7.906, 7.856], [0.514, 10.186, 11.298], [1.112, 9.236, 12.476], [4.511, 3.818, 11.074], [4.696, 10.286, 11.01], [0.422, 7.996, 5.49], [1.575, 0.852, 10.923], [6.271, 6.188, 11.559], [5.557, 7.286, 10.563], [3.931, 3.467, 7.401], [6.352, 2.299, 7.5], [4.395, 0.877, 6.59], [0.125, 0.099, 5.433], [2.744, 9.601, 5.64], [9.306, 9.383, 14.997], [2.021, 2.252, 11.659], [9.46, 7.758, 6.22], [6.033, 10.105, 9.026], [7.792, 2.586, 6.847], [8.871, 6.288, 6.0], [7.723, 4.822, 13.049], [5.914, 3.352, 11.716], [7.944, 7.408, 13.497], [8.246, 1.367, 5.857], [8.268, 0.855, 12.376], [8.867, 2.793, 8.058], [1.765, 2.138, 13.23], [2.251, 5.004, 8.932], [7.91, 5.144, 8.382], [2.975, 6.288, 11.9], [3.472, 9.816, 8.412], [0.042, 9.446, 9.919], [9.717, 0.445, 16.988], [8.389, 1.811, 16.017], [1.452, 9.396, 24.564], [6.774, 8.95, 15.258], [0.299, 5.964, 20.506], [7.808, 10.085, 17.263], [5.362, 5.6, 20.077], [6.695, 5.897, 24.567], [6.011, 0.103, 19.639], [2.999, 5.955, 20.833], [1.767, 7.645, 22.748], [9.51, 9.4, 24.515], [9.506, 5.904, 24.522], [9.245, 0.953, 18.94], [8.38, 2.454, 21.001], [5.547, 0.648, 24.136], [4.297, 4.155, 22.554], [8.139, 5.901, 23.045], [5.564, 2.522, 20.451], [4.093, 7.667, 20.186], [4.297, 0.648, 22.549], [7.023, 4.15, 22.751], [7.46, 3.697, 16.911], [7.022, 0.649, 22.751], [2.708, 7.439, 18.682], [4.253, 5.908, 24.512], [8.269, 5.878, 20.917], [3.307, 5.78, 16.137], [5.551, 4.149, 24.139], [4.035, 0.648, 20.178], [7.021, 7.649, 22.754], [4.244, 4.012, 20.489], [1.77, 0.648, 22.747], [9.549, 0.649, 22.561], [9.509, 2.399, 24.516], [6.696, 9.399, 24.567], [1.768, 4.151, 22.742], [2.885, 9.397, 23.031], [4.254, 9.4, 24.504], [10.298, 0.349, 20.564], [9.644, 7.724, 20.494], [0.304, 0.647, 24.142], [9.548, 4.151, 22.562], [5.547, 7.648, 24.14], [6.118, 7.87, 19.407], [0.305, 4.148, 24.143], [7.927, 3.967, 18.979], [0.302, 7.646, 24.146], [0.567, 9.007, 20.369], [1.451, 5.894, 24.565], [8.593, 9.438, 20.903], [1.452, 2.401, 24.558], [6.412, 2.191, 17.788], [3.015, 2.378, 20.915], [7.182, 1.716, 19.561], [2.888, 5.899, 23.034], [8.137, 9.399, 23.043], [4.254, 2.4, 24.503], [9.58, 4.089, 20.393], [6.696, 2.399, 24.563], [1.758, 0.646, 19.481], [3.37, 9.367, 20.99], [8.139, 2.399, 23.042], [0.748, 9.191, 14.407], [2.886, 2.4, 23.029], [3.782, 1.88, 18.422], [0.486, 0.635, 15.167], [9.55, 7.646, 22.561], [0.254, 7.212, 14.469], [1.624, 5.77, 19.046], [7.081, 6.04, 19.262], [4.296, 7.647, 22.551], [1.054, 4.418, 14.919], [5.156, 7.659, 16.856], [4.019, 9.483, 18.654], [1.631, 2.488, 18.948], [5.794, 1.773, 15.001], [0.556, 9.529, 17.524], [0.405, 2.432, 20.532], [8.999, 6.85, 18.583], [5.995, 9.279, 17.944], [1.658, 6.159, 15.062], [3.186, 2.788, 15.775], [2.847, 4.146, 18.943], [5.383, 0.114, 16.578], [8.608, 7.195, 16.091], [1.37, 2.416, 15.145], [7.023, 0.433, 15.4], [6.696, 5.643, 17.342], [4.591, 1.989, 16.629], [5.787, 6.168, 14.28], [0.778, 2.056, 17.254], [5.15, 5.987, 16.067], [7.401, 0.58, 11.042], [2.918, 0.268, 16.59], [2.205, 8.349, 15.662], [0.36, 4.103, 18.802], [9.117, 4.764, 16.656], [2.418, 9.253, 17.365]]}, "structure_after_r2SCAN": {"cell_angstrom": [10.5, 10.5, 30.0], "elements": "O O O O Si Si O Si Si Si Si O O Si O O O O Si O O O Si O O O Si Si O Si Si Si Si O O O O Si O O O Si O Si O O O O Si O O O O O O Si Si O Si O O O O O Si O O O O Si O O Hf O O O O O O O O O O O O O O Hf O Hf O Hf O O Hf O O O O O Hf Hf O Hf O O O O O Hf O Hf Hf Hf O Hf O Hf O Hf O O O O O O Hf Hf Hf O Hf O O O Hf Hf Hf O O O O Hf Hf O O O O Nb O O O O Sn Nb O O O O Sn Nb O Nb O O Nb O O O O O Nb", "tags": "111001101011111101001001001001000101011101111011100000110100111010100101112111121122211222112212121121212222222112221212121211122212112121121112111111111111111111111111111", "positions_angstrom": [[1.161, 3.395, 10.875], [9.839, 0.283, 12.057], [2.707, 6.573, 13.424], [1.158, 9.436, 7.51], [10.282, 9.322, 8.316], [6.948, 6.09, 12.927], [3.549, 2.508, 11.196], [3.871, 9.848, 6.824], [9.463, 6.016, 16.817], [7.702, 5.45, 6.776], [4.504, 0.035, 9.402], [4.026, 7.258, 11.055], [1.576, 6.006, 11.13], [8.183, 8.018, 14.73], [6.575, 8.445, 11.036], [5.431, 3.699, 15.946], [6.388, 6.367, 6.577], [0.61, 6.12, 16.89], [8.786, 3.986, 9.169], [4.925, 8.612, 6.654], [10.182, 4.796, 9.426], [4.45, 1.598, 9.146], [5.206, 7.167, 7.338], [8.214, 2.241, 12.723], [5.641, 7.363, 8.902], [8.546, 9.056, 5.736], [6.372, 9.945, 10.546], [4.771, 2.083, 7.633], [7.656, 3.997, 6.042], [1.145, 4.808, 10.094], [1.164, 9.407, 5.898], [3.706, 4.853, 8.233], [9.131, 0.048, 6.14], [4.684, 4.542, 9.563], [3.899, 6.18, 7.297], [8.195, 3.555, 10.555], [9.299, 10.493, 7.769], [7.474, 3.452, 11.975], [3.835, 4.854, 12.006], [7.501, -0.129, 13.338], [9.624, 7.906, 7.856], [0.584, 10.128, 11.239], [1.238, 9.155, 12.365], [4.527, 3.774, 11.03], [4.783, 10.282, 10.983], [0.422, 7.996, 5.49], [1.612, 0.79, 10.782], [6.341, 6.078, 11.41], [5.588, 7.24, 10.534], [3.931, 3.467, 7.401], [6.352, 2.299, 7.5], [4.395, 0.877, 6.59], [0.125, 0.099, 5.433], [2.744, 9.601, 5.64], [9.31, 9.215, 14.866], [2.016, 2.192, 11.528], [9.46, 7.758, 6.22], [6.038, 10.075, 8.956], [7.792, 2.586, 6.847], [8.871, 6.288, 6.0], [7.731, 4.678, 12.997], [5.918, 3.251, 11.648], [7.992, 7.268, 13.296], [8.246, 1.367, 5.857], [8.319, 0.711, 12.254], [8.867, 2.793, 8.058], [1.722, 2.011, 13.077], [2.251, 5.004, 8.932], [7.91, 5.144, 8.382], [3.02, 6.238, 11.87], [3.472, 9.816, 8.412], [0.034, 9.378, 9.912], [9.68, 0.207, 16.693], [8.343, 1.59, 15.738], [1.441, 9.074, 24.251], [6.772, 8.722, 15.073], [0.281, 5.681, 20.215], [7.732, 9.925, 17.033], [5.311, 5.296, 19.732], [6.684, 5.576, 24.254], [6.015, -0.186, 19.339], [2.98, 5.648, 20.533], [1.756, 7.324, 22.434], [9.499, 9.079, 24.201], [9.495, 5.583, 24.208], [9.236, 0.69, 18.658], [8.372, 2.137, 20.684], [5.536, 0.326, 23.822], [4.286, 3.833, 22.241], [8.128, 5.579, 22.732], [5.567, 2.2, 20.166], [4.096, 7.363, 19.902], [4.286, 0.326, 22.236], [7.011, 3.828, 22.438], [7.417, 3.437, 16.572], [7.01, 0.327, 22.438], [2.68, 7.188, 18.426], [4.242, 5.586, 24.199], [8.246, 5.551, 20.612], [3.258, 5.525, 15.981], [5.54, 3.828, 23.826], [4.062, 0.341, 19.902], [7.01, 7.328, 22.44], [4.253, 3.676, 20.178], [1.759, 0.326, 22.434], [9.538, 0.328, 22.248], [9.498, 2.077, 24.203], [6.685, 9.078, 24.254], [1.756, 3.83, 22.428], [2.874, 9.075, 22.718], [4.243, 9.079, 24.191], [10.282, 0.039, 20.257], [9.637, 7.431, 20.189], [0.293, 0.326, 23.829], [9.537, 3.83, 22.249], [5.535, 7.327, 23.826], [6.11, 7.583, 19.128], [0.294, 3.826, 23.829], [7.908, 3.676, 18.666], [0.291, 7.325, 23.832], [0.566, 8.702, 20.067], [1.44, 5.572, 24.252], [8.589, 9.142, 20.585], [1.44, 2.08, 24.245], [6.352, 1.959, 17.485], [2.989, 2.07, 20.6], [7.189, 1.416, 19.217], [2.876, 5.577, 22.72], [8.126, 9.078, 22.73], [4.243, 2.078, 24.19], [9.548, 3.787, 20.082], [6.684, 2.077, 24.25], [1.772, 0.308, 19.115], [3.366, 9.057, 20.697], [8.128, 2.077, 22.728], [0.786, 9.022, 14.265], [2.875, 2.079, 22.716], [3.781, 1.622, 18.172], [0.462, 0.467, 14.937], [9.538, 7.324, 22.248], [0.236, 7.06, 14.252], [1.636, 5.488, 18.79], [7.05, 5.738, 18.968], [4.285, 7.326, 22.238], [1.022, 4.267, 14.722], [5.121, 7.396, 16.622], [4.028, 9.226, 18.403], [1.633, 2.211, 18.693], [5.742, 1.529, 14.721], [0.458, 9.284, 17.266], [0.414, 2.109, 20.241], [8.956, 6.569, 18.318], [5.974, 8.99, 17.639], [1.617, 6.01, 14.919], [3.135, 2.559, 15.572], [2.843, 3.854, 18.648], [5.322, -0.145, 16.302], [8.602, 6.975, 15.865], [1.303, 2.276, 14.962], [6.972, 0.214, 15.148], [6.663, 5.386, 17.048], [4.543, 1.709, 16.372], [5.776, 6.05, 14.078], [0.744, 1.823, 17.009], [5.095, 5.729, 15.818], [7.54, 0.48, 10.86], [2.876, 0.028, 16.37], [2.163, 8.125, 15.552], [0.362, 3.828, 18.54], [9.082, 4.515, 16.378], [2.349, 9.068, 17.239]]}, "run_times": ["melt and quench of 2 cells with the learned potential PET-MAD, 64 runs (171 atoms): 3,361 to 6,929 s each on 4 vCPUs (AMD EPYC, Intel Xeon).", "r²SCAN relaxation, 128 runs (171 atoms): 155 to 892 s each on 16 vCPUs (AMD EPYC, Intel Xeon).", "HSE06 single point, 4 runs (171 atoms): 633 to 824 s each on 16 vCPUs (AMD EPYC, Intel Xeon)."]}